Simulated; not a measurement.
{"formula": "Mg2Pb", "space_group": "Fm-3m", "property": "sound speeds, the Debye temperature, and rough estimates of the thermal conductivity", "method": {"name": "Christoffel's equation for sound, starting from the crystal as relaxed in vdW-DF2", "program": "VASP 6.6.1", "run_in": "vdW-DF2", "by_quantity": ["Debye temperature, longitudinal speed of sound, transverse speed of sound: vdW-DF2, from the elastic constants"], "in_general": "The elastic constants, from strained cells in the ground state's own method, give the speeds and the Debye temperature. Cahill's model gives the conductivity of a glass, and Slack's formula a rough one for the crystal, with no scattering calculated and the anharmonicity guessed from Poisson's ratio. In our test on 51 measured crystals, with r²SCAN's elastic constants, Slack's was typically off by a factor of 2.6, either way. The ground state's own program gives the stresses. Our own scripts fit the elastic constants to them, and apply the published formulas."}, "values": {"longitudinal_sound_speed_of_a_polycrystal_in_km/s": 3.15, "shear_sound_speed_of_a_polycrystal_in_km/s": 1.83, "Debye_mean_of_the_sound_speeds_in_km/s": 2.02, "highest_sound_speed_in_any_direction_in_km/s": 3.28, "lowest_sound_speed_in_any_direction_in_km/s": 1.6, "acoustic_impedance_of_a_polycrystal_in_MRayl": 15.0, "Debye_temperature_from_the_elastic_constants_in_K": 195, "least_lattice_thermal_conductivity_at_300_K_by_Cahill's_model_in_W/(m_K)": 0.39, "lattice_thermal_conductivity_at_300_K_by_Slack's_formula_in_W/(m_K)": null}, "structure": {"cell": {"a": 7.085}, "sites": [["Mg", "8c", 0.25, 0.25, 0.25], ["Pb", "4a", 0, 0, 0]], "relaxed_in": "vdW-DF2", "starting_structure": "a measured one from the Crystallography Open Database"}, "notes_on_the_results": {"notes": ["Sound, from the elastic constants by VASP's vdW-DF2: in a polycrystal 3.15 km/s lengthwise and 1.83 in shear, from a bulk modulus of 25.9 GPa, a shear modulus of 16.0 GPa and a density of 4.78 g/cm³. Its acoustic impedance is 15.0 MRayl.", "The three waves' speeds in km/s are 2.98, 2.00 and 2.00 along a. Over all directions they range from 1.60 to 3.28.", "Debye temperature: 195 K, from a mean speed of 2.02 km/s, which is over the single crystal's directions and weights the slowest waves most.", "Cahill's model gives 0.39 W/(m K) at 300 K for the conductivity that its lattice would have as a glass, which is roughly the least that it could have.", "In vdW-DF2 it is a metal, whose electrons carry and scatter heat, so Slack's estimate is left out."]}, "run_times": {"this_calculation": ["The learned potential PET-OMat, finite-difference Hessian to precondition DFT's relaxation, 2 runs (3 atoms): 7 to 8 s each on 4 vCPUs (AMD EPYC).", "VASP, vdW-DF2 relaxation in a fixed cell for the elastic constants, 2 runs (3 atoms, 15×15×15 k-mesh, 2 steps): 3.2 to 8.0 min each on 16 vCPUs.", "Together these used 3.0 vCPU-hours."]}}